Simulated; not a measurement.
{"formula": "MgGa6Al", "space_group": "P4/mmm", "property": "relaxed structure and formation energy", "method": {"name": "r²SCAN", "program": "dft", "known_error": "On alloys and other crystals with few anions or none in our tests, it missed measured formation enthalpies by 0.05 eV per atom and volumes by 1.5% on average. Its competing phases and elements may have used any of our builds. Put on one zero, their energies agreed within 0.13 meV per atom in nine of ten, but about one magnetic run in fifty ended in another state."}, "notes": ["A learned potential took the relaxation's first steps, and DFT finished it. No distortion of lower symmetry was looked for, except any that an order of spins or orbitals brings, so the crystal may be unstable against one.", "The hull is built from a list of measured and predicted phases of these elements, in the same method. Most of those were relaxed by a learned potential and then loosely by DFT, which in a few left the potential's cell as it was.", "The states at the Fermi level are averaged over about 0.1 eV.", "A label such as Ga1 counts that element's sites, in the structure's order.", "The formation energy is relative to hcp Mg, α-Ga and fcc Al.", "Our list of phases has no other structure of this formula, so none was compared."], "structure": {"cell": {"a": 4.165, "c": 8.071}, "sites": [["Mg", "1a", 0, 0, 0], ["Ga", "1c", 0.5, 0.5, 0], ["Ga", "1d", 0.5, 0.5, 0.5], ["Ga", "4i", 0, 0.5, 0.2559], ["Al", "1b", 0, 0, 0.5]], "relaxed_in": "r²SCAN", "before_relaxation": {"source": "a calculated one from the Alexandria database", "space_group": "P4/mmm", "cell": {"a": 4.162, "c": 8.384}, "sites": [["Mg", "1a", 0, 0, 0], ["Ga", "1c", 0.5, 0.5, 0], ["Ga", "1d", 0.5, 0.5, 0.5], ["Ga", "4i", 0, 0.5, 0.2568], ["Al", "1b", 0, 0, 0.5]]}}, "values": {"formation_energy_eV_per_atom": 0.046, "energy_above_hull_meV_per_atom": 106, "cohesive_energy_eV_per_atom": 2.75, "band_gap_eV": 0.0, "states_at_fermi_level_per_eV_per_atom": 0.35, "unenhanced_sommerfeld_coefficient_mJ_per_K2_per_mol_of_atoms": 0.83, "density_g_per_cm3": 5.57, "volume_Å3_per_atom": 17.5, "magnetic_order": "none", "dimensions_of_bonding": 3, "is_polar": false, "nearest_neighbours_Å": {"Ga–Al": 2.87, "Ga–Ga": 2.87, "Mg–Ga": 2.93}, "neighbours": {"Mg": "12 Ga (8 at 2.93 and 4 at 2.95 Å) [cuboctahedron]", "Ga1": "8 Ga at 2.93 Å and 4 Mg at 2.95 Å [cuboctahedron]", "Ga2": "8 Ga at 2.87 Å and 4 Al at 2.95 Å [cuboctahedron]", "Ga3": "8 Ga (2 at 2.87, 2 at 2.93 and 4 at 2.95 Å), 2 Al at 2.87 Å and 2 Mg at 2.93 Å [cuboctahedron]", "Al": "12 Ga (8 at 2.87 and 4 at 2.95 Å) [cuboctahedron]"}, "lowest_mixture_of_other_formulas": [{"formula": "Mg2Ga5", "space_group": "I4/mmm", "share_of_atoms": 0.438, "formation_energy_eV_per_atom": -0.137, "structure_is_from": "the Materials Project"}, {"formula": "Ga", "share_of_atoms": 0.438}, {"formula": "Al", "share_of_atoms": 0.125}], "energy_above_that_mixture_meV_per_atom": 106}, "notes_on_the_results": {"notes": ["The relaxed crystal is itself among the listed phases, one from Alexandria.", "No moments survive from a start with parallel spins."]}, "run_times": {"relaxation_and_ground_state": ["The learned potential PET-MAD, first guess at the structure, which DFT may not use (8 atoms): 12 s on 4 vCPUs (Intel Xeon).", "r²SCAN single point, 3 runs (8 atoms): from 9 s (216 k-points, light settings) to 18 s (64 k-points, spin-polarised) on 4 vCPUs (AMD EPYC), summing to 37 s.", "r²SCAN relaxation, 2 runs (8 atoms, 294 k-points): 19 s (4 steps) and 22 s (9 steps) on 4 vCPUs (AMD EPYC).", "r²SCAN relaxation (8 atoms, 576 k-points, 7 steps): 12 s on 16 vCPUs (AMD EPYC).", "r²SCAN single point with band energies (8 atoms, 300 k-points, bands at 160 k-points): 21 s on 4 vCPUs (AMD EPYC).", "Together these used 11 vCPU-minutes."]}}